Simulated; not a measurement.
{"material": "amorphous SiO₂/largely crystalline HfO₂ with an oxide layer of 50% Ca and 50% Na", "family": "dipole layers between amorphous silica and largely crystalline hafnia", "design": {"dopant": "Na", "codopant": "Ca", "share": 50}, "added_cations_1e14_per_cm2": {"Ca": 3.63, "Na": 3.63}, "method": "Learned potentials made this structure. NEP89 quenched the two films, and PET-MAD relaxed them, and then, with every mass set to 25 u, melted the middle of the stack at 5000 K, held it at 3200 K for 4.5 ps, cooled it to 1400 K in 9 ps and then to 100 K, and relaxed it. r²SCAN at 500 eV (PAW, Γ point, dipole correction) then relaxed it for up to 12 steps, towards 0.12 eV/Å. Atoms tagged 0 stayed where the potentials put them, and those tagged 2 moved as one body. The undoped stacks' and crystalline oxides' values were calculated beforehand in the DFT code, with the same PAW files. A threshold shift is the vacuum step of a blank, which is the same stack with a layer of HfO₂, less this stack's.", "check_against_measurements": "This method missed its check: for six elements, differences between mean shifts were 0.32 V off, where 0.25 was allowed and predicting no change gives 0.44. That supports a large change's direction, and not its size. The other quantities are unchecked. No measured shift was compared for Ca. No measured shift was compared for Na.", "limits": "There is no silicon channel, gate metal or fixed charge, and the layer was put at the interface by hand. The potentials have no explicit long-range electrostatics. PET-MAD's energies favour large dipoles more than r²SCAN's do, so it probably exaggerates differences between layers. The slab's free faces can set its gap. The melt's height is fixed by an assumed volume for each oxide, which the added thickness mostly repeats.", "note": "This is one small glass. Its step scatters from glass to glass by 0.6 to 1.2 V, depending on the layer, so only the mean of many is a prediction. A state's shares are as the DFT code divides it among the atoms, and another division would give other shares.", "zero_of_the_shifts": "The blank only adds HfO₂ to HfO₂, which should shift nothing, yet its vacuum step lies 0.26 ± 0.05 V from that of the stack with no layer, for an unknown cause. So the zero of these shifts is unsure by about that much, and those from the blank were mostly more negative than the measured ones.", "threshold_shift_of_all_cells_V": {"mean": -1.185, "standard_error": 0.087, "cells": 128, "mean_from_the_stack_with_no_layer": -0.92}, "r2SCAN": {"vacuum_step_hafnia_less_silica_eV": 1.6, "slab_gap_eV": 2.558, "highest_filled_state_shares": {"Si": 0.0, "O": 0.95, "Hf": 0.05, "Ca": 0.0, "Na": 0.0}, "lowest_empty_state_shares": {"Si": 0.34, "O": 0.61, "Hf": 0.0, "Ca": 0.0, "Na": 0.05}, "threshold_shift_V": -2.221, "largest_force_left_eV_per_angstrom": 0.04, "dopants": {"Ca": {"effective_coordination_number": 4.92, "oxygen_bond_angstrom": 2.316, "share_of_its_oxygens_on_Si": 0.55, "share_of_its_oxygens_on_Hf": 0.77}, "Na": {"effective_coordination_number": 3.73, "oxygen_bond_angstrom": 2.401, "share_of_its_oxygens_on_Si": 1.0, "share_of_its_oxygens_on_Hf": 0.33}}, "Si_O_Si_bridges": 39, "oxygens_on_one_Si": 19, "O_O_bonds": 0}, "structure_from_the_learned_potentials": {"cell_angstrom": [10.5, 10.5, 29.0], "elements": "Si O O Si Si O O O O Si O O O Si O Si O Si O O O O Si O Si Si Si Si O O Si O O O Si Si Si Si O O O O Si O O O Si O O O O O O O O Si O O O O O O O O O Si O Si O Si O Si O O O Hf O O Hf O Hf Hf Hf O O Hf Hf O Hf O O O Hf O Hf O O O O O Hf Hf O O Hf O Hf O O O O O O Hf Hf O O Hf O O O O O Hf O Hf O O O Hf O Hf O O O Hf Hf O O Hf O O O O O O O Ca Na O Na O Ca Na Ca Ca Na O", "tags": "01111010111010101101110001110011001101001000010100111111110111100010000121221121212121122221121111212221221111211112212212112222221221121211212111111111111111", "positions_angstrom": [[6.169, 8.598, 8.836], [0.493, 9.181, 13.09], [1.724, 10.131, 15.017], [10.366, 8.035, 12.107], [6.829, 7.392, 16.064], [3.147, 6.063, 7.077], [2.054, 4.632, 11.227], [7.966, 6.501, 6.334], [5.247, 8.149, 10.051], [7.525, 6.881, 12.772], [8.996, 1.566, 12.777], [3.481, 0.656, 8.497], [0.165, 6.25, 17.652], [1.668, 5.991, 7.767], [9.067, 7.532, 12.89], [1.436, 3.488, 6.468], [0.58, 7.608, 15.247], [9.67, 2.704, 16.228], [7.749, 8.847, 9.028], [7.398, 7.085, 14.545], [5.086, 1.063, 10.533], [3.68, 6.596, 11.293], [9.06, 3.06, 6.814], [9.16, 4.525, 7.458], [2.323, 1.757, 8.685], [8.572, 1.898, 11.322], [5.198, 2.07, 14.667], [2.171, 6.205, 10.879], [2.502, 4.258, 5.455], [5.231, 5.897, 5.677], [8.66, 7.755, 9.84], [9.551, 2.975, 10.386], [0.892, 1.212, 9.206], [1.892, 6.64, 9.247], [4.71, 7.87, 11.571], [0.384, 9.137, 14.794], [6.396, 6.218, 6.821], [0.338, 6.148, 15.981], [6.425, 4.864, 7.758], [9.197, 1.808, 7.847], [7.554, 5.238, 12.947], [5.918, 7.503, 7.677], [6.14, 3.351, 7.181], [2.119, 2.193, 7.132], [5.834, 2.175, 8.251], [2.96, 2.899, 9.592], [3.899, 4.96, 6.105], [1.679, 5.303, 15.741], [10.445, 3.09, 5.873], [4.702, 3.563, 6.432], [9.38, 5.482, 15.633], [4.489, 3.382, 11.615], [1.058, 6.957, 11.776], [0.5, 2.453, 15.284], [5.964, 7.502, 12.525], [5.565, 2.156, 11.654], [0.894, 1.074, 17.536], [8.884, 0.721, 10.2], [7.493, 2.953, 6.299], [7.07, 2.591, 11.202], [7.796, 6.895, 10.903], [9.908, 8.498, 10.597], [8.602, 3.113, 15.036], [9.209, 6.753, 8.665], [0.376, 6.528, 6.847], [5.028, 0.92, 8.915], [3.76, 9.092, 11.934], [9.854, 1.72, 9.33], [5.696, 10.062, 8.415], [9.309, 6.097, 7.217], [1.32, 4.409, 7.828], [2.888, 3.223, 11.198], [7.446, 10.22, 21.727], [6.135, 5.858, 16.195], [2.192, 2.485, 23.493], [5.696, 3.856, 22.017], [7.954, 7.465, 17.25], [2.176, 8.905, 19.971], [3.948, 6.44, 23.12], [2.106, 6.487, 19.552], [2.196, 3.855, 22.02], [2.071, 1.394, 15.873], [9.195, 9.106, 22.02], [9.61, 9.801, 15.49], [5.698, 5.295, 23.544], [9.369, 10.226, 17.84], [0.432, 7.536, 19.401], [7.444, 7.694, 21.536], [0.448, 6.442, 23.12], [0.443, 7.694, 21.536], [9.196, 7.736, 23.493], [5.35, 1.0, 18.967], [2.201, 10.149, 18.392], [5.698, 0.045, 23.543], [8.924, 5.067, 18.362], [0.565, 9.0, 17.915], [5.849, 8.646, 16.116], [6.988, 5.882, 19.076], [2.193, 7.735, 23.495], [5.87, 1.0, 15.687], [2.195, 9.106, 22.021], [7.448, 6.441, 23.119], [3.94, 7.694, 21.537], [9.505, 1.004, 19.366], [0.446, 1.192, 23.118], [0.446, 10.219, 21.73], [0.449, 2.368, 19.378], [4.314, 6.161, 18.183], [2.239, 1.123, 19.702], [5.56, 3.612, 19.835], [0.442, 2.443, 21.534], [9.253, 6.486, 19.737], [9.315, 3.717, 19.843], [7.521, 4.799, 14.951], [7.546, 7.833, 19.322], [9.196, 0.044, 23.543], [3.939, 2.443, 21.534], [5.695, 4.718, 18.074], [0.448, 4.97, 21.73], [2.196, 0.044, 23.544], [8.839, 1.416, 16.783], [5.693, 2.486, 23.489], [2.116, 3.615, 19.789], [3.844, 7.584, 19.444], [2.199, 5.293, 23.545], [3.946, 1.192, 23.118], [9.193, 2.486, 23.489], [3.946, 4.97, 21.73], [5.694, 7.736, 23.492], [9.196, 3.857, 22.018], [5.772, 3.569, 14.759], [7.447, 1.193, 23.116], [3.945, 10.219, 21.73], [5.706, 8.506, 19.862], [4.028, 3.492, 17.671], [5.695, 9.107, 22.019], [3.928, 2.359, 19.359], [7.441, 2.446, 21.533], [3.471, 0.79, 17.167], [5.424, 10.238, 17.353], [9.197, 5.295, 23.543], [9.22, 8.958, 19.765], [7.447, 4.972, 21.728], [3.846, 8.99, 17.98], [2.14, 2.103, 12.02], [7.372, 9.941, 18.056], [10.273, 3.514, 17.542], [2.814, 0.194, 12.979], [3.909, 5.123, 15.189], [5.59, 1.459, 13.121], [2.777, 9.059, 9.657], [7.48, 3.904, 17.454], [7.422, 1.974, 19.296], [0.251, 3.14, 13.156], [8.057, 0.776, 14.694], [2.269, 4.993, 17.962], [7.67, 4.718, 10.486], [3.565, 1.975, 14.626]]}, "structure_after_r2SCAN": {"cell_angstrom": [10.5, 10.5, 29.0], "elements": "Si O O Si Si O O O O Si O O O Si O Si O Si O O O O Si O Si Si Si Si O O Si O O O Si Si Si Si O O O O Si O O O Si O O O O O O O O Si O O O O O O O O O Si O Si O Si O Si O O O Hf O O Hf O Hf Hf Hf O O Hf Hf O Hf O O O Hf O Hf O O O O O Hf Hf O O Hf O Hf O O O O O O Hf Hf O O Hf O O O O O Hf O Hf O O O Hf O Hf O O O Hf Hf O O Hf O O O O O O O Ca Na O Na O Ca Na Ca Ca Na O", "tags": "01111010111010101101110001110011001101001000010100111111110111100010000121221121212121122221121111212221221111211112212212112222221221121211212111111111111111", "positions_angstrom": [[6.169, 8.598, 8.836], [0.539, 9.35, 12.962], [1.732, 10.346, 14.924], [10.41, 8.152, 12.046], [6.799, 7.628, 15.9], [3.147, 6.063, 7.077], [2.047, 4.668, 11.2], [7.966, 6.501, 6.334], [5.211, 8.133, 10.004], [7.558, 6.992, 12.727], [8.947, 1.554, 12.725], [3.481, 0.656, 8.497], [0.209, 6.495, 17.46], [1.668, 5.991, 7.767], [9.098, 7.674, 12.798], [1.436, 3.488, 6.468], [0.626, 7.813, 15.077], [9.701, 2.919, 16.025], [7.749, 8.847, 9.028], [7.436, 7.274, 14.427], [5.08, 1.08, 10.526], [3.685, 6.621, 11.305], [9.06, 3.06, 6.814], [9.16, 4.525, 7.458], [2.323, 1.757, 8.685], [8.532, 1.892, 11.278], [5.204, 2.268, 14.575], [2.176, 6.246, 10.892], [2.502, 4.258, 5.455], [5.231, 5.897, 5.677], [8.694, 7.788, 9.824], [9.56, 2.97, 10.382], [0.892, 1.212, 9.206], [1.892, 6.64, 9.247], [4.705, 7.91, 11.547], [0.409, 9.349, 14.681], [6.396, 6.218, 6.821], [0.377, 6.353, 15.801], [6.425, 4.864, 7.758], [9.197, 1.808, 7.847], [7.589, 5.36, 12.881], [5.918, 7.503, 7.677], [6.14, 3.351, 7.181], [2.119, 2.193, 7.132], [5.834, 2.175, 8.251], [2.959, 2.939, 9.538], [3.899, 4.96, 6.105], [1.714, 5.51, 15.545], [10.445, 3.09, 5.873], [4.702, 3.563, 6.432], [9.418, 5.698, 15.472], [4.481, 3.424, 11.545], [1.075, 7.027, 11.763], [0.529, 2.659, 15.089], [5.983, 7.604, 12.46], [5.57, 2.216, 11.604], [0.907, 1.345, 17.367], [8.857, 0.721, 10.157], [7.493, 2.953, 6.299], [7.064, 2.633, 11.096], [7.813, 6.958, 10.874], [9.969, 8.548, 10.504], [8.643, 3.305, 14.819], [9.209, 6.753, 8.665], [0.376, 6.528, 6.847], [5.028, 0.92, 8.915], [3.748, 9.142, 11.841], [9.854, 1.72, 9.33], [5.696, 10.062, 8.415], [9.309, 6.097, 7.217], [1.32, 4.409, 7.828], [2.88, 3.26, 11.151], [7.464, 10.519, 21.519], [6.038, 6.137, 16.014], [2.211, 2.784, 23.284], [5.715, 4.155, 21.809], [7.933, 7.675, 17.075], [2.194, 9.165, 19.771], [3.966, 6.739, 22.912], [2.121, 6.749, 19.362], [2.214, 4.154, 21.811], [2.096, 1.65, 15.73], [9.214, 9.405, 21.812], [9.614, 9.989, 15.345], [5.717, 5.594, 23.335], [9.399, 10.473, 17.698], [0.456, 7.794, 19.213], [7.463, 7.993, 21.327], [0.466, 6.74, 22.912], [0.461, 7.992, 21.327], [9.214, 8.035, 23.285], [5.359, 1.23, 18.847], [2.21, 10.418, 18.222], [5.716, 0.344, 23.334], [8.952, 5.344, 18.138], [0.592, 9.256, 17.721], [5.886, 8.934, 15.904], [7.023, 6.104, 18.89], [2.211, 8.034, 23.287], [5.866, 1.251, 15.64], [2.213, 9.404, 21.813], [7.466, 6.74, 22.911], [3.959, 7.992, 21.328], [9.536, 1.268, 19.201], [0.464, 1.491, 22.909], [0.464, 10.518, 21.521], [0.463, 2.645, 19.189], [4.334, 6.41, 18.04], [2.253, 1.383, 19.537], [5.584, 3.863, 19.614], [0.46, 2.742, 21.325], [9.275, 6.745, 19.53], [9.318, 3.99, 19.617], [7.527, 4.964, 14.935], [7.56, 8.065, 19.144], [9.214, 0.343, 23.335], [3.958, 2.742, 21.326], [5.698, 4.987, 17.886], [0.466, 5.269, 21.522], [2.215, 0.343, 23.336], [8.863, 1.658, 16.619], [5.712, 2.785, 23.28], [2.14, 3.88, 19.558], [3.848, 7.854, 19.26], [2.217, 5.592, 23.336], [3.965, 1.491, 22.91], [9.212, 2.785, 23.281], [3.965, 5.268, 21.522], [5.712, 8.035, 23.283], [9.215, 4.156, 21.809], [5.763, 3.767, 14.613], [7.465, 1.492, 22.908], [3.964, 10.518, 21.522], [5.718, 8.792, 19.604], [4.053, 3.746, 17.446], [5.714, 9.406, 21.811], [3.934, 2.617, 19.162], [7.46, 2.744, 21.324], [3.495, 1.071, 17.036], [5.425, 10.452, 17.26], [9.216, 5.594, 23.335], [9.234, 9.216, 19.55], [7.465, 5.271, 21.519], [3.819, 9.222, 17.761], [2.112, 2.123, 11.92], [7.401, 10.205, 17.864], [10.279, 3.762, 17.325], [2.814, 0.248, 12.914], [3.93, 5.322, 15.021], [5.667, 1.568, 13.077], [2.892, 9.026, 9.597], [7.492, 4.267, 17.081], [7.436, 2.175, 19.165], [0.127, 3.226, 13.006], [7.988, 0.9, 14.658], [2.316, 5.262, 17.773], [7.785, 4.765, 10.669], [3.585, 2.143, 14.441]]}, "run_times": ["melt and quench of 2 cells with the learned potential PET-MAD, 64 runs (158 atoms): 2,185 to 5,118 s each on 4 vCPUs (AMD EPYC, Intel Xeon).", "r²SCAN relaxation, 128 runs (158 atoms): 114 to 1,376 s each on 16 vCPUs (AMD EPYC, Intel Xeon).", "HSE06 single point, 4 runs (158 atoms): 381 to 628 s each on 16 vCPUs (AMD EPYC)."]}